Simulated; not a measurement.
{"formula": "CuCoAlSe4", "space_group": "P4_122", "property": "lattice thermal conductivity", "of": {"temperature_K": 300}, "method": {"name": "the phonons' Boltzmann equation with three-phonon, four-phonon and isotope scattering but none by electrons, and wave-like tunnelling between branches, on forces from r²SCAN", "program": "The DFT code, phono3py 4.13 and FourPhonon 1.3, with our own scripts for the force constants", "known_error": "In our test on six metals, against the lattice's part in published calculations that have the electrons' scattering, three came within 15% and three were about 2 to 4 times too high, and four carbides and nitrides that we checked for their high values were 4 to 9 times too high."}, "notes": ["The crystal is taken as perfectly ordered, and any mixing of its elements on one kind of site, as in a solid solution, would usually lower the conductivity, and greatly if their masses differ widely.", "The conductivity is a mean over directions, for the perfect lattice as it is at 0 K, whether or not that survives to this temperature.", "The force constants were fitted to the forces in 50 randomly displaced supercells, without the long-range forces of Born charges, which need a gap.", "In r²SCAN the crystal has no gap, or one of under 0.1 eV. Heat that electrons carry, which is most of a good metal's, is left out, and so is their scattering of phonons. In our test, InAs, InSb and black phosphorus, whose calculated gaps are under 0.1 eV, came within 13% of their measured conductivities. Cu, TiC and θ-TaN came within 15% of the lattice's part in published calculations that have that scattering, but W was 4 times as high. Al was about 2 to 3.5 times as high as published even without it. TiN, HfN, TaC and NbC, which were checked for their high values, were 4 to 9 times as high as published lattice parts.", "The strongest bonds set the cubic forces' share, which says little of a loosely held atom.", "The carriers' medians are weighted by the heat that each mode carries, and that of the free path needn't be the product of the other two. These medians follow whichever modes still carry the heat, so more scattering can raise them.", "Branches are counted from the lowest at each wavevector.", "The phonons' mesh has 245 wavevectors, and a listed mode's share of the heat is that of all its equivalent wavevectors together. The modes nearest Γ also stand for the longer waves that the mesh misses, so their shares, and those of the lowest frequencies, depend on the mesh.", "Tunnelling between branches is in the conductivity, and is left out of the shares of the heat and of the medians.", "An element's sites are numbered in the order in which the structure lists them.", "The heat capacity and the diffusivity too are the vibrations' alone.", "The supercells' electrons are smeared by 0.2 eV, which weakens any anomaly that comes from the Fermi surface.", "Wavevectors q are in the reciprocal axes of the conventional cell."], "caution": "Some of these results are doubtful; see the notes after them.", "structure": {"cell": {"a": 7.229, "c": 10.179}, "sites": [["Cu", "4c", 0.2419, 0.2419, 0.375], ["Co", "4a", 0, 0.2472, 0], ["Al", "4b", 0.5, 0.2517, 0], ["Se", "8d", 0.0186, 0.2384, 0.7658], ["Se", "8d", 0.2384, 0.4799, -0.0008]], "relaxed_in": "r²SCAN", "starting_structure": "a calculated one from the Open Quantum Materials Database"}, "values": {"conductivity_W_per_m_K": 7.7, "conductivity_by_axis_W_per_m_K": {"a": 7.5, "b": 7.5, "c": 8.0}, "isotopically_pure_conductivity_W_per_m_K": 7.8, "conductivity_in_100_nm_grains_W_per_m_K": 3.8, "conductivity_by_axis_within_one_100_nm_grain_W_per_m_K": {"a": 3.8, "b": 3.8, "c": 4.0}, "frequency_below_which_heat_is_carried_in_100_nm_grains_cm-1": {"50%": 55, "90%": 119}, "percent_of_heat_by_the_lowest_three_branches_in_100_nm_grains": 58, "lattice_thermal_diffusivity_mm2_per_s": 3.8, "isochoric_heat_capacity_MJ_per_m3_K": 2.03, "heat_carriers": {"median_free_path_nm": 87, "median_speed_km_per_s": 2.3, "median_lifetime_ps": 36, "percent_of_heat_capacity_that_carries_half_the_heat": 0.68}, "frequency_below_which_heat_is_carried_cm-1": {"50%": 44, "90%": 84}, "percent_of_heat_by_frequency_cm-1": {"0 to 20": 14, "20 to 40": 31, "40 to 60": 28, "60 to 80": 15, "80 to 100": 3, "100 to 120": 3, "over 120": 5}, "percent_of_heat_by_branch": {"1": 24, "2": 31, "3": 21, "4": 7, "5": 5, "6": 1, "7 to 84": 11}, "modes_that_carry_the_most_heat": [{"branch": 2, "at": "q = (1/7, 0, 0)", "equivalent_wavevectors": 4, "frequency_cm-1": 16, "speed_km_per_s": 2.4, "lifetime_ps": 270, "percent_of_heat": 4.8}, {"branch": 3, "at": "q = (1/7, 0, 1/5)", "equivalent_wavevectors": 8, "frequency_cm-1": 44, "speed_km_per_s": 4.6, "lifetime_ps": 40, "percent_of_heat": 4.6}, {"branch": 3, "at": "q = (1/7, 0, 0)", "equivalent_wavevectors": 4, "frequency_cm-1": 31, "speed_km_per_s": 4.7, "lifetime_ps": 61, "percent_of_heat": 4.2}, {"branch": 1, "at": "q = (0, 0, 1/5)", "equivalent_wavevectors": 2, "frequency_cm-1": 14, "speed_km_per_s": 2.5, "lifetime_ps": 330, "percent_of_heat": 3.3}, {"branch": 1, "at": "q = (1/7, 0, 0)", "equivalent_wavevectors": 4, "frequency_cm-1": 14, "speed_km_per_s": 2.3, "lifetime_ps": 190, "percent_of_heat": 3.2}, {"branch": 2, "at": "q = (0, 0, 1/5)", "equivalent_wavevectors": 2, "frequency_cm-1": 17, "speed_km_per_s": 2.3, "lifetime_ps": 380, "percent_of_heat": 3.1}, {"branch": 2, "at": "q = (1/7, 1/7, 1/5)", "equivalent_wavevectors": 8, "frequency_cm-1": 27, "speed_km_per_s": 2.4, "lifetime_ps": 99, "percent_of_heat": 2.8}, {"branch": 2, "at": "q = (1/7, 1/7, 0)", "equivalent_wavevectors": 4, "frequency_cm-1": 23, "speed_km_per_s": 2.3, "lifetime_ps": 180, "percent_of_heat": 2.6}], "heat_capacity_weighted_anharmonic_linewidth_percent_of_frequency": 1.0, "cubic_forces_at_classical_thermal_displacements_percent_of_harmonic": 20, "four_phonon_percent_of_heat_carrying_phonons_scattering": 6, "tunnelling_percent_of_conductivity": 4}, "ground_state": {"method": "r²SCAN", "program": "dft", "energy_above_hull_meV_per_atom": 36, "magnetic_order": "none"}, "notes_on_the_results": {"notes": ["Its phonons live so long that scattering by electrons, which is left out, may well dominate. So the conductivity may be several times too high, and fall too fast with temperature.", "The conductivity would be 6% higher without four-phonon scattering, and unchanged in the relaxation-time approximation.", "Our own correction for the longest sound waves, which phono3py's mesh samples poorly, gives 16% of the conductivity.", "The grains' walls are taken to scatter every phonon. The conductivity in grains includes 0.30 W/(m K) of tunnelling, which was calculated again with the walls' scattering added to the modes' widths. The values by axis within one grain include tunnelling.", "Tunnelling isn't calculated again for the mean values without four-phonon scattering and with one isotope of each element, but is held at 0.29 W/(m K).", "By the fitted force constants, the lowest optical mode at Γ is 70 cm⁻¹, moving the atoms mostly perpendicular to c, with 54% of its kinetic energy on Se (29% on Se2 and 25% on Se1) and 32% on Cu; and the lowest mode of the waves that double the cell, at Z, is 38 cm⁻¹, moving the atoms mostly perpendicular to c, with 66% of its kinetic energy on Se (34% on Se1 and 33% on Se2), 16% on Cu and 12% on Co. Under 40 cm⁻¹ the fit can be off by tens of cm⁻¹, and can hide a weak instability. A mode can be low because its atoms are heavy, so these shares needn't show which atom is held most loosely.", "A separate calculation of its harmonic spectrum, by frozen waves, found no imaginary mode at its own wavevectors.", "The remaining notes are on the crystal's structure and ground state.", "The ground state's Fermi level lies about 0.6 eV below a gap of about 0.7 eV, with 4 holes between them for every 28 atoms."]}, "run_times": {"this_property": ["Drawing of randomly displaced supercells: 2 s on 4 vCPUs (AMD EPYC).", "r²SCAN single point, 54 runs: from 40 s (84 atoms, 12 k-points) to 3.1 min (140 atoms, 16 k-points) on 16 vCPUs, summing to 81 min.", "phono3py and FourPhonon, phonon Boltzmann transport with three-phonon scattering and randomly sampled four-phonon processes, after a fit of force constants to given forces (28 atoms, 245 three-phonon q-points): 3.9 min on 16 vCPUs (Intel Xeon).", "Together these used 23 vCPU-hours."]}}